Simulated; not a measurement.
{"formula": "BaCa2MnCl8", "space_group": "P2/m", "property": "orbital make-up of the electronic states", "method": {"name": "r²SCAN+U+rVV10 (U = 1.7 eV on Mn), with Löwdin's projections of the states", "program": "our DFT code", "known_error": "In our tests on eleven compounds of Cr to Ni, VASP's U, which acts on other orbitals than our DFT code's, gave the d states 1 to 9 points more of the valence edge, in one made the lowest empty state another band's, and moved the d states' centre up by up to 0.4 eV and the anion's p down by up to 0.6 in the five where those were compared, while another choice of orbitals often changes a share by 10 to 60% of itself."}, "notes": ["Our DFT code projects the states on free atoms' orbitals, made orthogonal by Löwdin's method, and our own script averages over energy, so counts and shares are approximate.", "A shell's centre is the mean energy of the middle 80% of its filled states, over all its element's atoms, and its marks are the means around their 10% and 90% points. Its count includes its share of the bonds, so a formally empty shell has one too.", "Energies are from the valence-band top, and states are counted down to −12 eV, or −17 for Ba 5p and Cl 3p. A shell may have gaps between its marks, so its centre is a mean and needn't be a level. Weight in a distant band can pull a mark far out, and the centre too.", "The U lowers the filled states of the shell that it acts on and raises the empty ones, so these figures depend on its size.", "The shares of the highest filled and the lowest empty state are means over any states that are degenerate with them. Those within 0.3 eV can differ, since a flatter band nearby can outweigh that state.", "The rest of the states lies in shells that aren't named, such as most elements' outer s, or in no orbital, as between the atoms. Most metals' empty p shells aren't projected on, so their neighbours' counts and shares take in part of that weight.", "The empty d shells of Ba and Ca are projected on for the shares, and not for the counts.", "The d shells of Ba and Ca are wide enough to take in part of the neighbours' states, so their weight in the filled states can be too high.", "These states are calculated without spin–orbit coupling, which would split Ba 5p.", "The remaining notes are on the crystal's structure and ground state.", "In our tests on five chlorides and bromides, the gap in r²SCAN with a U was up to 1.5 eV too narrow.", "r²SCAN+U+rVV10 can choose the wrong magnetic order, or give one to a crystal that really has none."], "caution": "The crystal's structure or ground state is in some doubt; see the notes after the results.", "structure": {"cell": {"a": 6.24, "b": 8.432, "c": 6.401, "beta": 90.92}, "sites": [["Ba", "1a", 0, 0, 0], ["Ca", "2l", 0.5, 0.2647, 0.5], ["Mn", "1b", 0, 0.5, 0], ["Cl", "2m", 0.2686, 0, 0.6163], ["Cl", "2n", 0.2496, 0.5, 0.6692], ["Cl", "4o", 0.2424, 0.2886, 0.1539]], "relaxed_in": "r²SCAN+U+rVV10 (U = 1.7 eV on Mn)", "starting_structure": "a calculated one from the Alexandria database"}, "values": {"filled_shells": {"Ba 5p": {"electrons_per_atom": 6.0, "centre_eV": -10.99, "lower_mark_eV": -11.6, "upper_mark_eV": -10.7}, "Mn 3d": {"electrons_per_atom": 5.2, "centre_eV": -2.59, "lower_mark_eV": -3.7, "upper_mark_eV": -0.5}, "Cl 3p": {"electrons_per_atom": 5.8, "centre_eV": -1.86, "lower_mark_eV": -3.1, "upper_mark_eV": -0.9}}, "shares_within_0.3_eV_of_the_valence_band_top_percent": {"Cl 3p": 61, "Mn 3d": 35, "Ca 3d": 2, "the rest": 3}, "shares_within_0.3_eV_of_the_conduction_band_bottom_percent": {"Mn 3d": 83, "Ba 5d": 4, "Ca 3d": 4, "Cl 3p": 2, "the rest": 7}, "shares_of_the_highest_filled_state_percent": {"Cl 3p": 65, "Mn 3d": 33, "the rest": 2}, "shares_of_the_lowest_empty_state_percent": {"Mn 3d": 60, "Ba 5d": 24, "Ca 3d": 2, "Cl 3p": 2, "the rest": 12}, "other_spins_edge_below_the_valence_band_top_eV": 0.6, "other_spins_edge_above_the_conduction_band_bottom_eV": 0.03, "top_and_bottom_have_opposite_spins": true}, "ground_state": {"method": "r²SCAN+U+rVV10", "program": "our DFT code", "energy_above_hull_meV_per_atom": 68, "magnetic_order": "ferromagnetic", "kind_of_order_is_decided_in_this_method": false}, "notes_on_the_results": {"notes": ["The highest energy at which Ba 5p holds most of the states is −10.89 eV, and the next band begins 6.80 eV above that.", "The remaining notes are on the crystal's structure and ground state.", "The magnetic order is undecided, since the lowest states are too close to rank with confidence.", "The gap depends on the order: in r²SCAN+U+rVV10 and on the same k-points, another state, with opposed spins and no net moment, has a gap that is 0.15 eV wider."]}, "run_times": {"this_property": ["Our DFT code, r²SCAN+U+rVV10 single point with density of states, 2 runs (12 atoms, 48 k-points, 567-point k-mesh for the density of states, spin-polarised): 64 s to 1.7 min each on 16 vCPUs (Intel Xeon).", "Of these, the runs added for the analysis of the shells (methods run: r²SCAN+U+rVV10) used 28 vCPU-minutes.", "Of these, the runs added for the analysis of the band edges (methods run: r²SCAN+U+rVV10) used 17 vCPU-minutes.", "A calculation may also rest on runs that weren't added for it."]}}